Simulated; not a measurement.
{"material": "amorphous SiO₂/largely crystalline HfO₂ with an oxide layer of 50% In and 50% Sr", "family": "dipole layers between amorphous silica and largely crystalline hafnia", "design": {"dopant": "Sr", "codopant": "In", "share": 50}, "added_cations_1e14_per_cm2": {"In": 3.63, "Sr": 3.63}, "method": "Learned potentials made this structure. NEP89 quenched the two films, and PET-MAD relaxed them, and then, with every mass set to 25 u, melted the middle of the stack at 5000 K, held it at 3200 K for 4.5 ps, cooled it to 1400 K in 9 ps and then to 100 K, and relaxed it. r²SCAN at 500 eV (PAW, Γ point, dipole correction) then relaxed it for up to 12 steps, towards 0.12 eV/Å. Atoms tagged 0 stayed where the potentials put them, and those tagged 2 moved as one body. The undoped stacks' and crystalline oxides' values were calculated beforehand in the DFT code, with the same PAW files. A threshold shift is the vacuum step of a blank, which is the same stack with a layer of HfO₂, less this stack's.", "check_against_measurements": "This method missed its check: for six elements, differences between mean shifts were 0.32 V off, where 0.25 was allowed and predicting no change gives 0.44. That supports a large change's direction, and not its size. The other quantities are unchecked. No measured shift was compared for In. Measured with Sr alone, in other stacks: the most negative of five caps of unknown dose (Kirsch et al., Applied Physics Letters, 2008), whose shifts were 0.25 to 0.6 V in size (Sivasubramani et al., VLSI Symposium 2007).", "limits": "There is no silicon channel, gate metal or fixed charge, and the layer was put at the interface by hand. The potentials have no explicit long-range electrostatics. PET-MAD's energies favour large dipoles more than r²SCAN's do, so it probably exaggerates differences between layers. The slab's free faces can set its gap. The melt's height is fixed by an assumed volume for each oxide, which the added thickness mostly repeats.", "note": "This is one small glass. Its step scatters from glass to glass by 0.6 to 1.2 V, depending on the layer, so only the mean of many is a prediction. A state's shares are as the DFT code divides it among the atoms, and another division would give other shares.", "zero_of_the_shifts": "The blank only adds HfO₂ to HfO₂, which should shift nothing, yet its vacuum step lies 0.26 ± 0.05 V from that of the stack with no layer, for an unknown cause. So the zero of these shifts is unsure by about that much, and those from the blank were mostly more negative than the measured ones.", "threshold_shift_of_all_cells_V": {"mean": -0.814, "standard_error": 0.07, "cells": 127, "mean_from_the_stack_with_no_layer": -0.549}, "r2SCAN": {"vacuum_step_hafnia_less_silica_eV": 0.025, "slab_gap_eV": 3.323, "highest_filled_state_shares": {"O": 0.96, "Si": 0.0, "Hf": 0.03, "In": 0.01, "Sr": 0.01}, "lowest_empty_state_shares": {"O": 0.56, "Si": 0.02, "Hf": 0.05, "In": 0.32, "Sr": 0.04}, "threshold_shift_V": -1.969, "largest_force_left_eV_per_angstrom": 0.107, "dopants": {"In": {"effective_coordination_number": 4.8, "oxygen_bond_angstrom": 2.141, "share_of_its_oxygens_on_Si": 0.19, "share_of_its_oxygens_on_Hf": 0.75}, "Sr": {"effective_coordination_number": 4.31, "oxygen_bond_angstrom": 2.484, "share_of_its_oxygens_on_Si": 0.73, "share_of_its_oxygens_on_Hf": 0.2}}, "Si_O_Si_bridges": 44, "oxygens_on_one_Si": 8, "O_O_bonds": 0}, "structure_from_the_learned_potentials": {"cell_angstrom": [10.5, 10.5, 29.0], "elements": "O O O O O Si Si O Si Si Si Si O O O O O O Si O O O Si O Si Si O Si Si O O O O O O Si O O O O Si O O O O Si Si Si O O O Si Si Si O O O O O O O Si O O O Si O O Si Si O O Hf Hf O Hf Hf O Hf O O O O O Hf O O O O Hf O O Hf Hf Hf Hf Hf O Hf O O Hf Hf O O O O O O O O Hf O O Hf O Hf O O O O O Hf O O Hf O O O O O Hf O O O O Hf O Hf O O O Hf O In Sr Sr O O O O O Sr O In O O O In O In Sr", "tags": "111000101010110100111100010011000101110011101011010100111101110001110000212121122211121111122121111122212111222222222221211111122122211121121222111111111111111111", "positions_angstrom": [[7.339, 0.724, 9.676], [1.42, 7.854, 9.755], [0.049, 8.52, 12.228], [3.056, 2.138, 5.214], [9.836, 2.84, 7.506], [6.588, 8.017, 8.463], [9.96, 6.952, 12.332], [6.633, 6.939, 7.259], [2.921, 8.254, 9.29], [5.746, 5.693, 6.771], [7.204, 3.152, 13.258], [9.728, 3.36, 5.952], [9.355, 9.644, 10.258], [2.46, 1.118, 11.333], [7.892, 8.933, 8.309], [7.585, 7.969, 14.497], [4.562, 0.267, 6.381], [6.863, 2.815, 7.447], [5.265, 7.483, 11.08], [0.624, 3.136, 11.849], [5.685, 2.765, 9.764], [6.392, 7.354, 9.907], [1.737, 2.535, 6.047], [1.404, 1.349, 7.124], [3.181, 6.99, 6.627], [1.094, 6.257, 9.869], [0.522, 5.616, 8.456], [4.098, 9.515, 7.248], [9.626, 9.802, 11.82], [5.261, 7.938, 15.701], [2.936, 9.624, 8.399], [5.341, 8.984, 8.137], [10.031, 4.957, 6.077], [10.485, 0.625, 12.082], [1.696, 6.51, 6.226], [0.946, 1.713, 11.264], [3.961, 8.298, 10.523], [4.758, 6.015, 11.469], [3.284, 7.019, 8.261], [5.412, 4.876, 8.132], [3.777, 0.575, 12.12], [0.449, 1.731, 9.654], [5.725, 3.846, 13.522], [1.871, 3.975, 6.816], [4.354, 1.678, 13.197], [6.883, 3.196, 5.852], [3.242, 5.525, 11.862], [4.222, 3.267, 13.495], [3.531, 8.483, 6.125], [3.374, 3.969, 12.322], [0.426, 2.668, 5.092], [7.532, 8.16, 12.926], [5.512, 3.273, 8.247], [0.095, 1.511, 8.079], [10.381, 6.112, 10.957], [10.436, 6.501, 13.741], [2.377, 5.487, 10.453], [2.588, 6.382, 13.021], [6.562, 4.777, 5.722], [5.828, 4.612, 16.508], [8.36, 7.08, 12.065], [8.465, 10.216, 9.066], [9.449, 0.382, 7.981], [4.343, 6.039, 6.047], [8.344, 2.953, 5.244], [6.259, 1.498, 10.637], [5.045, 0.515, 11.045], [6.006, 8.228, 12.332], [0.892, 5.282, 6.917], [4.426, 1.811, 6.005], [4.299, 2.592, 7.428], [5.72, 2.302, 5.157], [7.361, 1.819, 23.478], [0.428, 2.817, 19.74], [2.108, 0.675, 23.898], [0.294, 8.048, 19.746], [3.86, 1.826, 23.478], [7.345, 9.7, 18.246], [9.165, 0.298, 18.637], [2.105, 5.929, 23.906], [0.358, 3.079, 21.899], [9.108, 8.369, 23.847], [5.612, 9.488, 20.241], [0.167, 9.418, 18.288], [3.715, 2.754, 19.802], [5.613, 0.675, 23.901], [5.537, 4.182, 20.274], [5.661, 6.928, 20.093], [9.159, 1.649, 20.131], [7.461, 2.819, 19.817], [9.041, 9.479, 20.25], [0.356, 5.604, 22.091], [3.856, 7.079, 23.476], [2.007, 0.04, 18.27], [9.109, 9.736, 22.369], [5.596, 5.415, 18.661], [7.296, 8.173, 19.72], [2.073, 1.634, 20.054], [9.15, 5.483, 18.447], [8.98, 6.968, 19.901], [9.106, 5.927, 23.908], [0.357, 1.822, 23.479], [5.61, 9.74, 22.373], [3.564, 1.475, 18.054], [5.608, 5.931, 23.905], [2.123, 9.455, 20.083], [8.212, 9.66, 12.638], [2.121, 4.198, 20.191], [7.361, 0.354, 22.08], [5.608, 3.117, 23.853], [9.109, 3.114, 23.861], [2.107, 9.743, 22.369], [2.105, 8.37, 23.841], [0.357, 8.33, 21.888], [7.359, 7.076, 23.478], [0.357, 0.357, 22.083], [9.108, 4.486, 22.386], [7.368, 3.077, 21.9], [5.604, 8.371, 23.847], [4.043, 9.365, 18.251], [3.859, 8.331, 21.889], [2.214, 9.524, 16.424], [2.005, 5.558, 18.366], [2.09, 6.954, 19.895], [9.192, 4.214, 20.204], [5.553, 0.251, 18.292], [0.273, 6.699, 18.194], [7.363, 8.326, 21.891], [3.857, 5.603, 22.092], [3.806, 4.107, 18.233], [3.862, 0.357, 22.085], [5.608, 4.491, 22.383], [2.11, 3.116, 23.853], [5.664, 1.732, 19.639], [0.381, 4.191, 18.2], [2.232, 6.1, 16.4], [0.356, 7.078, 23.475], [7.364, 4.287, 18.51], [3.903, 8.073, 19.841], [9.107, 0.67, 23.899], [5.575, 1.144, 16.47], [7.36, 5.603, 22.092], [2.105, 4.49, 22.382], [3.86, 3.079, 21.896], [4.403, 2.9, 16.58], [9.154, 3.897, 10.797], [1.806, 8.474, 13.97], [7.52, 2.285, 14.598], [7.17, 6.812, 18.039], [7.059, 2.119, 11.906], [3.394, 3.419, 14.881], [8.28, 4.226, 12.856], [5.696, 10.106, 14.572], [7.914, 1.84, 17.908], [6.911, 6.578, 15.916], [3.582, 9.793, 13.026], [0.389, 1.39, 18.153], [3.967, 6.658, 18.289], [7.622, 3.325, 16.393], [8.64, 5.188, 16.38], [3.456, 7.842, 16.594], [1.236, 4.782, 14.548]]}, "structure_after_r2SCAN": {"cell_angstrom": [10.5, 10.5, 29.0], "elements": "O O O O O Si Si O Si Si Si Si O O O O O O Si O O O Si O Si Si O Si Si O O O O O O Si O O O O Si O O O O Si Si Si O O O Si Si Si O O O O O O O Si O O O Si O O Si Si O O Hf Hf O Hf Hf O Hf O O O O O Hf O O O O Hf O O Hf Hf Hf Hf Hf O Hf O O Hf Hf O O O O O O O O Hf O O Hf O Hf O O O O O Hf O O Hf O O O O O Hf O O O O Hf O Hf O O O Hf O In Sr Sr O O O O O Sr O In O O O In O In Sr", "tags": "111000101010110100111100010011000101110011101011010100111101110001110000212121122211121111122121111122212111222222222221211111122122211121121222111111111111111111", "positions_angstrom": [[7.29, 0.719, 9.589], [1.409, 7.833, 9.752], [0.021, 8.449, 12.164], [3.056, 2.138, 5.214], [9.836, 2.84, 7.506], [6.588, 8.017, 8.463], [9.912, 6.893, 12.294], [6.633, 6.939, 7.259], [2.904, 8.248, 9.284], [5.746, 5.693, 6.771], [7.199, 3.032, 13.193], [9.728, 3.36, 5.952], [9.312, 9.677, 10.271], [2.436, 1.044, 11.242], [7.892, 8.933, 8.309], [7.432, 7.859, 14.488], [4.562, 0.267, 6.381], [6.863, 2.815, 7.447], [5.238, 7.47, 11.07], [0.65, 3.082, 11.889], [5.647, 2.748, 9.755], [6.365, 7.351, 9.895], [1.737, 2.535, 6.047], [1.404, 1.349, 7.124], [3.181, 6.99, 6.627], [1.091, 6.234, 9.871], [0.522, 5.616, 8.456], [4.098, 9.515, 7.248], [9.613, 9.76, 11.834], [5.015, 7.61, 15.489], [2.936, 9.624, 8.399], [5.341, 8.984, 8.137], [10.031, 4.957, 6.077], [10.484, 0.578, 12.091], [1.696, 6.51, 6.226], [0.94, 1.664, 11.27], [3.944, 8.284, 10.507], [4.743, 6.001, 11.458], [3.284, 7.019, 8.261], [5.412, 4.876, 8.132], [3.742, 0.469, 12.027], [0.406, 1.741, 9.662], [5.715, 3.7, 13.498], [1.871, 3.975, 6.816], [4.338, 1.547, 13.106], [6.883, 3.196, 5.852], [3.246, 5.417, 11.804], [4.205, 3.141, 13.393], [3.531, 8.483, 6.125], [3.467, 3.845, 12.146], [0.426, 2.668, 5.092], [7.5, 8.113, 12.929], [5.512, 3.273, 8.247], [0.095, 1.511, 8.079], [10.357, 6.059, 10.925], [10.391, 6.429, 13.694], [2.376, 5.433, 10.394], [2.528, 6.193, 12.972], [6.562, 4.777, 5.722], [5.613, 4.384, 16.401], [8.314, 7.038, 12.042], [8.45, 10.223, 9.055], [9.449, 0.382, 7.981], [4.343, 6.039, 6.047], [8.344, 2.953, 5.244], [6.211, 1.445, 10.584], [4.998, 0.438, 10.932], [5.987, 8.243, 12.292], [0.892, 5.282, 6.917], [4.426, 1.811, 6.005], [4.299, 2.592, 7.428], [5.72, 2.302, 5.157], [7.147, 1.575, 23.344], [0.214, 2.565, 19.61], [1.894, 0.432, 23.764], [0.078, 7.81, 19.615], [3.646, 1.582, 23.344], [7.134, 9.469, 18.108], [8.965, 0.054, 18.497], [1.891, 5.685, 23.772], [0.143, 2.835, 21.765], [8.894, 8.125, 23.713], [5.396, 9.265, 20.096], [-0.03, 9.17, 18.138], [3.508, 2.51, 19.684], [5.398, 0.432, 23.767], [5.317, 3.946, 20.143], [5.455, 6.693, 19.972], [8.958, 1.386, 20.005], [7.27, 2.573, 19.702], [8.84, 9.229, 20.102], [0.141, 5.361, 21.957], [3.642, 6.835, 23.341], [1.793, -0.204, 18.127], [8.894, 9.493, 22.235], [5.385, 5.174, 18.545], [7.086, 7.933, 19.588], [1.866, 1.39, 19.906], [8.946, 5.245, 18.313], [8.757, 6.72, 19.756], [8.892, 5.683, 23.774], [0.143, 1.578, 23.344], [5.395, 9.496, 22.239], [3.369, 1.218, 17.909], [5.394, 5.688, 23.771], [1.928, 9.221, 19.927], [8.229, 9.593, 12.682], [1.908, 3.954, 20.051], [7.146, 0.11, 21.946], [5.393, 2.874, 23.719], [8.895, 2.87, 23.727], [1.893, 9.499, 22.235], [1.89, 8.126, 23.707], [0.143, 8.087, 21.754], [7.144, 6.832, 23.344], [0.143, 0.114, 21.949], [8.893, 4.242, 22.252], [7.153, 2.833, 21.765], [5.39, 8.128, 23.713], [3.873, 9.098, 18.091], [3.644, 8.087, 21.755], [2.053, 9.274, 16.275], [1.782, 5.311, 18.264], [1.878, 6.72, 19.777], [8.98, 3.961, 20.062], [5.35, 0.018, 18.187], [0.068, 6.457, 18.078], [7.148, 8.082, 21.757], [3.643, 5.36, 21.958], [3.603, 3.855, 18.109], [3.647, 0.113, 21.951], [5.394, 4.248, 22.249], [1.896, 2.873, 23.719], [5.459, 1.501, 19.513], [0.163, 3.942, 18.063], [2.035, 5.836, 16.297], [0.142, 6.834, 23.341], [7.152, 4.046, 18.391], [3.696, 7.835, 19.719], [8.892, 0.427, 23.765], [5.421, 0.949, 16.347], [7.146, 5.359, 21.958], [1.891, 4.246, 22.248], [3.646, 2.835, 21.762], [4.189, 2.67, 16.46], [9.189, 3.805, 10.745], [1.742, 8.305, 13.935], [7.566, 2.151, 14.494], [6.934, 6.591, 17.906], [7.037, 2.007, 11.847], [3.284, 3.271, 14.715], [8.239, 4.13, 12.748], [5.466, 9.83, 14.544], [7.728, 1.61, 17.797], [6.705, 6.342, 15.794], [3.49, 9.678, 12.908], [0.188, 1.148, 18.005], [3.749, 6.403, 18.189], [7.39, 3.098, 16.317], [8.406, 4.985, 16.258], [3.268, 7.553, 16.5], [1.094, 4.571, 14.411]]}, "run_times": ["melt and quench of 2 cells with the learned potential PET-MAD, 64 runs (162 atoms): 3,182 to 5,678 s each on 4 vCPUs (AMD EPYC, Intel Xeon).", "r²SCAN relaxation, 128 runs (162 atoms): 132 to 921 s each on 16 vCPUs (AMD EPYC, Intel Xeon).", "HSE06 single point, 4 runs (162 atoms): 503 to 770 s each on 16 vCPUs (AMD EPYC)."]}